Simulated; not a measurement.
{"formula": "Sr2SmCu2TaO8", "space_group": "P4/mmm", "property": "band gap", "method": {"name": "HSE06, without phonons or spin–orbit coupling, but for the values that name the coupling", "program": "our DFT code", "known_error": "In our tests on nine magnetic oxides of copper, HSE06's gap was always wider than the measured one, by 1.4 eV on average."}, "notes": ["Whether the gap is direct is judged in the zone of the magnetic cell, which is twice as large as the crystal's primitive cell and folds its bands.", "Real 4f levels can lie within the gap, and absorb light below it.", "Excitations within a partly filled d shell can absorb light far below this gap.", "That is with the moments along c, and is only an estimate, since a magnet's band edges may be other states in the two methods.", "The remaining notes are on the crystal's structure and ground state.", "A real form can lie above another if it is made at high pressure or temperature. DFT can also misrank two forms, as r²SCAN puts rutile above anatase, and hcp Co above bcc.", "Sm is calculated as trivalent, with its 4f electrons held in the core, so their moment and levels are left out. Its PAW file is pslibrary's, regenerated with an added f projector that was set by agreement with VASP.", "Sm's empty 4f level may really lie below the conduction band, and narrow the gap.", "The ground state's values with spin–orbit coupling are our DFT code's without it, plus the changes that VASP finds in r²SCAN, since our DFT code can't add it with our PAW files that hold 4f electrons in the core.", "r²SCAN can choose the wrong magnetic order, or give one to a crystal that really has none."], "caution": "The crystal's structure or ground state is in some doubt; see the notes after the results.", "structure": {"cell": {"a": 3.905, "c": 11.61}, "sites": [["Sr", "2g", 0, 0, 0.2998], ["Sm", "1a", 0, 0, 0], ["Cu", "2h", 0.5, 0.5, 0.141], ["Ta", "1d", 0.5, 0.5, 0.5], ["O", "2e", 0, 0.5, 0.5], ["O", "2h", 0.5, 0.5, 0.331], ["O", "4i", 0, 0.5, 0.1291]], "relaxed_in": "r²SCAN", "starting_structure": "a calculated one from the Materials Project"}, "values": {"band_gap_eV": 2.87, "gap_type": "indirect", "least_direct_gap_eV": 3.18, "band_gap_with_spin_orbit_eV": 2.84, "sizes_of_the_largest_moments_within_atomic_spheres_μB": {"Cu": 0.69}}, "ground_state": {"method": "r²SCAN", "program": "our DFT code", "energy_above_hull_meV_per_atom": 20, "band_gap_eV": 0.6, "band_gap_with_spin_orbit_eV": 0.57, "magnetic_order_without_4f_moments": "antiferromagnetic"}, "notes_on_the_results": {"notes": ["The gap with spin–orbit coupling is HSE06's, less the 0.03 eV that the coupling takes from the gap in VASP's r²SCAN on this structure.", "The remaining notes are on the crystal's structure and ground state.", "The crystal lies 20 meV per atom above another structure of this formula, one from the Materials Project in space group I4/mcm."]}, "run_times": {"this_property": ["Our DFT code, HSE06 single point with band energies (28 atoms, 18 k-points, bands at 5 k-points, spin-polarised): 5.1 min on 16 vCPUs (AMD EPYC)."]}}